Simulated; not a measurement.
{"formula": "Ti3Bi", "space_group": "Cmcm", "property": "altermagnetism and spin splitting", "method": {"name": "r²SCAN", "program": "dft", "known_error": "Its classing of a given order agreed with a second analysis for all 137 antiferromagnets in our tests, so it is as sure as the calculated order and structure."}, "notes": ["The values leave out spin–orbit coupling.", "The remaining notes are on the crystal's structure and ground state.", "r²SCAN can give a metal moments that are too large, or that the real one lacks, and can choose the wrong order."], "caution": "The crystal's structure or ground state is in some doubt; see the notes after the results.", "structure": {"cell": {"a": 6.249, "b": 9.967, "c": 4.819}, "sites": [["Ti", "4c", 0, 0.1283, 0.25], ["Ti", "8g", 0.2412, 0.4098, 0.25], ["Bi", "4c", 0, 0.6695, 0.25]], "relaxed_in": "r²SCAN", "starting_structure": "a calculated one from the Open Quantum Materials Database"}, "values": {"is_altermagnet": false, "largest_spin_moment_within_a_sphere_μB": 0.86}, "ground_state": {"method": "r²SCAN", "program": "dft", "energy_above_hull_meV_per_atom": 26, "magnetic_order": "antiferromagnetic"}, "notes_on_the_results": {"notes": ["In the calculated order, spins are opposed in half of the Ti1–Ti2 pairs at 2.71 Å and in half at 2.93 Å. An element's sites are numbered as they come in the structure. The real crystal's pattern can be another.", "It isn't an altermagnet, since a translation takes one spin's atoms to the other's, which makes the two spins' bands the same at every k-point. None of the orders that were searched is one.", "The remaining notes are on the crystal's structure and ground state.", "The crystal lies 26 meV per atom above another structure of this formula, one from our own calculations in space group C2/m.", "In its magnetic order, a distortion strains the crystal by up to 1.1% and shifts atoms by up to 0.05 Å, which is averaged out in the structure that is given."]}}